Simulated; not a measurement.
{"formula": "CeSn3", "space_group": "Pm-3m", "property": "relaxed structure and ground state", "method": {"name": "rev-vdW-DF2", "program": "VASP 6.6.1", "in_general": "The crystal is relaxed with density functional theory in VASP, a plane-wave PAW code, using rev-vdW-DF2, a nonlocal van der Waals functional, with spin. DFT starts from a learned potential's guess (PET-MAD or PET-OMat) where that lies near the starting structure, and from the starting structure too where the guess goes far. A few collinear magnetic orders are tried wherever a moment survives, and the relaxation keeps the starting symmetry unless such an order lowers it. All this is at 0 K, for perfectly ordered crystals, without zero-point energy, spin–orbit coupling or a Hubbard U. VASP gives the energies, forces and stresses, and our own optimiser moves the atoms and the cell, with the stress corrected for the finite cutoff.", "caveats": ["A partly filled f shell can have several states, which VASP didn't search, so this one may not be the lowest. We haven't tested this functional against measurements on such crystals."]}, "notes": ["Ce's 4f electrons are in the valence. Functionals often place such levels poorly, and we haven't tested rev-vdW-DF2 on them.", "A partly filled f shell can have several states, which VASP didn't search, so this one may not be the lowest. We haven't tested this functional against measurements on such crystals."], "caution": "Some of these results are doubtful; see the notes after them.", "values": {"volume_Å3_per_atom": 25.94, "density_g_per_cm3": 7.94, "formation_energy_eV_per_atom": -0.569, "band_gap_eV": 0.0, "magnetic_order": "antiferromagnetic", "net_spin_moment_μB_per_formula_unit": 0.0, "largest_atomic_spin_moment_μB": 0.72}, "structure": {"cell": {"a": 4.699}, "sites": [["Ce", "1a", 0, 0, 0], ["Sn", "3c", 0, 0.5, 0.5]], "relaxed_in": "rev-vdW-DF2", "starting_structure": "a measured one from the Crystallography Open Database", "before_relaxation": {"space_group": "Pm-3m", "cell": {"a": 4.711}, "sites": [["Ce", "1a", 0, 0, 0], ["Sn", "3c", 0, 0.5, 0.5]]}}, "measured": ["Measured at an unlisted temperature: a = 4.711 Å (Wyckoff, The Structure of Crystals, supplement to the second edition, 1935; COD 5910151). Cells that old were often given in kX units, and so may be 0.2% too short. The relaxed volume is 0.8% smaller."], "notes_on_the_results": {"notes": ["Relaxed CeSn₃: space group Pm-3m, 4 atoms in the primitive cell, 25.94 Å³ per atom, 7.94 g/cm³", "Neighbours: Ce has 12 Sn at 3.32 Å [cuboctahedron]. Sn has 4 Ce at 3.32 Å and 8 Sn at 3.32 Å [cuboctahedron].", "Formation energy: −0.569 eV per atom, from fcc Ce (space group Fm-3m) and grey Sn (space group Fd-3m).", "Magnetism: undecided, since the lowest states are too close to rank with confidence. One has a net moment of 0.7 μB per formula unit, and the results here are for another, which is antiferromagnetic, with no net moment. Spins are opposed in all of the Ce–Ce pairs at 4.70 Å and in none at 6.65 Å. The spins form alternating (111) layers, 2.7 Å apart. The moments within atomic spheres, whose radii are about 0.4 of each atom's shortest bond and so grow with it, are Ce ±0.72 μB.", "This is the lowest state found from six collinear starts. On the structure relaxed from parallel spins, rougher runs with fewer k-points give the states these energies in meV per Ce, by the share of Ce–Ce pairs that are opposed: parallel, 0; this order (all at 4.70 Å), +8.7; 2/3 at 4.70 Å, +18.2; 1/6 at 4.70 Å (0.6 μB on Ce), +22. With the full k-points, and relaxed only where that promised a gain, this state lies 5.1 meV per Ce below parallel spins. Relaxing this order promised next to no gain, so its structure is the one to which the parallel start relaxed. The list leaves out further states, from +27 up.", "Band gap (rev-vdW-DF2): none, so it is a metal. The density of states at the Fermi level, averaged over about 0.1 eV, is 1.35 per eV per atom."]}, "run_times": {"this_calculation": ["VASP, rev-vdW-DF2 single point, 7 runs: from 22 s (4 atoms, 54 k-points, spin-polarised, light settings) to 3.3 min (8 atoms, 8×8×8 k-mesh, spin-polarised) on 16 vCPUs, summing to 10 min.", "VASP, rev-vdW-DF2 single point (16 atoms, 64 k-points, spin-polarised, light settings): 3.6 min on 32 vCPUs (Intel Xeon).", "The learned potential PET-OMat, finite-difference Hessian to precondition DFT's relaxation, 2 runs (4 atoms): 8 s each on 4 vCPUs (AMD EPYC).", "VASP, rev-vdW-DF2 relaxation, 2 runs (4 atoms, spin-polarised, 3 steps): 2.5 min (256 k-points) and 3.1 min (1,024 k-points) on 16 vCPUs.", "VASP, rev-vdW-DF2 single point with band energies (8 atoms, 8×8×8 k-mesh, bands at 29 k-points, spin-polarised): 5.5 min on 16 vCPUs (AMD EPYC).", "Together these used 7.7 vCPU-hours."]}}